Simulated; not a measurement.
{"film": "Ru", "face": "Ru(10-15)", "precursor": "Ru(Me-amd)2(CO)2", "co_reactants": ["CH3OH"], "abbreviations": {"HMe-amd": "N,N'-dimethylacetamidine, C4H10N2", "Me-amd": "N,N'-dimethylacetamidinate, C4H9N2"}, "about": "A calculated cycle of thermal atomic layer deposition (ALD), in growth on one face of the film itself, so it says nothing of nucleation on another material. Its values are calculated, and use a measurement only where they say so. The precursor and the process may never have been tried, and volatility wasn't calculated. * marks an adsorbed species, (g) a gas and (s) a solid. Formulas show which atoms are joined, and no multiple bonds.", "caveat": "In rev-vdW-DF2's tests of this slab with Cl, CO and an adatom, a finer k-mesh than the energies' moved an energy of adsorption by up to 0.01 eV (0.6%), a wider cell (where the site was the same) by 0.01 eV (0.6%), and more held layers by 0.13 eV (7.0%), where the percentages are of those energies' mean size.", "series": ["Thermal ALD on Ru(10-15) with CH3OH, in which the metal's precursor changes", "Thermal ALD on Ru(10-15) from Ru(Me-amd)2(CO)2, in which the co-reactant changes", "Thermal ALD from Ru(Me-amd)2(CO)2 and CH3OH, in which the film or its face changes"], "conditions": "Ru(Me-amd)2(CO)2 at 10 Pa for 2 s, then CH3OH at 100 Pa for 10 s, each followed by 5 s in vacuum.", "method": {"slab": "The slab was cut from the crystal at rev-vdW-DF2's lattice (a = 2.711, c = 4.276 Å), and is 7.2 Å thick, with its lowest 50% of atoms held. It has narrow (0001) terraces, between steps of both close-packed sorts.", "dft": "Plane-wave PAW DFT in our DFT code. Each adsorbed fragment and each step was calculated alone on a slab about 11 to 14 Å wide. Learned potentials proposed poses and paths, and rev-vdW-DF2 gave the structures and the adsorbates' harmonic vibrations. r²SCAN+rVV10, optB88-vdW and RPBE are single points on those. optB88-vdW is close kin to rev-vdW-DF2, so their agreement shows little. RPBE has no dispersion, and can leave a molecule unbound on those structures, which acts as a false barrier to its landing, so its kinetics means little for bulky precursors.", "network": "The steps were listed by rule: the loss of each ligand, the scissions of small fragments, chosen transfers of H and of ligands, and the ways to volatile products. A step outside that list may be faster. A metal complex or silane that any of our cycles doses is taken only in the pose in which it lands, even where a step makes it on the face. Some have a form that is lower by 0.2 to about 2 eV, so such a step can be far too slow. A larger ligand breaks down only by the one or two routes that a rough search with the learned potential PET-MAD found easiest, and takes H in one order. That choice matters: for one Ru precursor, adding other cycles' carbon fragments cut the growth 7 to 600 times, and the precursor's own deposition thousands of times.", "rates": "Harmonic transition-state theory, on the adsorbates' own modes less a saddle's lowest, with those under 50 cm⁻¹ raised to that, and ideal gases with their full entropy. There's no tunnelling, and equivalent paths count once. Diffusion and a molecule's landing in its adsorbed state are assumed to have no barrier. An atom joins or leaves a solid, with no barrier, as a bare adatom. On a flat face a lone one usually lies well above the solid, so the last ligand may leave more easily at a real step or island. A metal atom can also do so with one of the face's O, as at a kink, and in a further run with one halogen. Either can give etching, which may or may not be real. Where DFT's layers of a compound film's own elements, or of Al or Zn, gather into islands, atoms also pass straight between those and the solids, which can speed etching as well as growth, though a step's values are a lone adatom's. Other atoms first have to leave theirs.", "simulation": "Our own mean-field rate equations, with 15 sites a nm² and nothing fitted to measurements, ran from the clean face for up to 100 cycles. Residues can go on building up for thousands, so even a growth that isn't marked as still changing may later fall, or stop. By-products never return, one with a metal, Si or B but no C or H leaves no faster than its vapour pressure in that functional allows (where it isn't also a reactant, and the calculated solids and 100 Pa of O2 can make it up; RPBE's is often many powers of ten above the others', and can give false etching), and the face keeps its structure. In a cycle, residues stay on top and block the face, and a solid that their chemical potentials favour is only noted. The precursor was also run by itself, on the steps that all its cycles on this face share, and once more with its metal's carbides, nitrides, oxides and phosphides free to grow and one atomic layer of the film within reach. Any carbon of its own can also become graphite, with no barrier, in a third such run, and in no other. In those three its own O, and its N except on a nitride, are crowded as its other fragments are. No other solid has a surface of its own, so the model can miss the growth of an oxide that ends a real window. The cycles ended sooner only where they repeated exactly, or were very slow to integrate. Any others are marked as still changing if their deposit varied by over 5% plus 0.005 atoms a nm² in the last 30, unless they swing. A swing's mean can depend on the time steps. Bare foreign adatoms that are under 1e-20 a site name no solid, unless the face also holds islands of them, or bare carbon chains.", "crowding": "A fragment's binding weakens as in DFT's layers of it, or of one with the same two or more atoms other than H, and steeply beyond the densest, which a small cell can make too sharp for a large ligand. Any other, and NH3, is raised by the layer's spreading pressure times its van der Waals footprint, and if it's volatile by at most its binding. Any attraction in DFT's layers is left out, unless single atoms gather into islands. A gas with a calculated vapour pressure counts as volatile above 1e-4 Pa, a sharp switch that can itself start or stop the growth. Only this cycle's own layers lend their curves, so another cycle on this face may crowd the same fragment differently. A molecule that may lie on top of the layer takes almost no room, so one that evaporates slowly can pile up past a layer. A metal complex's saddle is raised as its reactants are, and any other by the mean of its two sides. There are no hydrogen bonds between unlike species, so NH3 and H2O are hindered too much. In 5678 of our rev-vdW-DF2 calculations of a fragment or a saddle in a layer of another, made after this rule was chosen, the mean rise was 0.52 eV, and 0.80 eV by this rule, whose mean error was 0.50 eV (77% of the rises' mean size). 40% of those layers were of O, CO, Cl or F, and 75% on pure metals. A full layer can jam, since a step's products need their whole size in it, which can give a false lack of growth. Growth can be very sensitive to those sizes: making one residue 7% smaller cut one cycle's a hundredfold, and giving fragments that differ only in H their own sizes, in place of one, moved some onsets by over 200 K, in several functionals alike. The model also assumes that H crowds only H, that bare metal atoms crowd only each other, that a co-reactant's own O, N, halogen, Si, B, Al or Zn species crowd only each other (but for O beside a halide or oxide precursor), and that all the rest crowd each other. In DFT's layers those groups do crowd each other. The assumption stands in for a real layer's defects and for reactions on top of it, so the groups' amounts can add up to more than a real face holds. One further run has a single group. Where a layer was calculated in two cells, and its lone fragment binds more strongly in the wider one than in the narrower, that gain is left out, as is any smaller repulsion."}, "checks_against_measurements": ["This model missed our pass mark against published processes (70% of each outcome right, and temperatures within 50 K, better than guessing their median and 75% in order). So did an earlier version, whose cases guided its changes. It ran at its own doses, on flat faces, and is fitted to no case, but wasn't built blind to any. Growth counted, self-limited or not, at any temperature that the paper tried, unless one foreign solid stayed favoured. The figures are rev-vdW-DF2's. Its new cases are too few for a pass. Of 6 processes that grew the metal, it grew it in 3, but all of those are just old cases with one more dose. In 6 that grew an oxide or a nitride, it grew no metal, but nothing else either. For 7 precursors, its temperatures of decomposition were a mean 219 K from the published ones (42% of the absolute temperature; +162 K with its sign), or 120 K (23%; +40 K) if their carbon can become graphite, against 85 K for guessing their median. Many of the published ones are only upper bounds, and one is disputed. On the old cases, which are no test of the changes, it grew the metal in 19 of the 24 that did (RPBE in 4, and rev-vdW-DF2 in 2 if every adsorbate crowds every other), and wrongly in 3 of the 11 that didn't. It was off by 78 K (16%; +58 K) in 18 lowest reported temperatures of growth, against 47 K for guessing, and by 267 K (50%; +255 K) in 8 of decomposition, or 126 K (24%; +37 K) with graphite, against 86 K. Temperatures outside 50 to 650 °C count as those ends, and without graphite 9 of the 15 precursors didn't decompose below 650 °C. Most of the processes that grew the metal burn the ligands of Ru, Rh or Ir, and none confirms the model's growth from a chloride, or of a silicide or an aluminide.", "Against the tabulated enthalpies of 26 whole reactions of 12 precursors (halides, carbonyls and RuO₄), for each molecule of precursor, the mean absolute error was 1.57 eV (47% of the mean size) in rev-vdW-DF2, 1.59 (47%) in r²SCAN+rVV10, 1.94 (57%) in optB88-vdW and 1.76 (52%) in RPBE. Every one was too far uphill in every method, so the methods' spread doesn't show this error. VASP repeated three of them in all but RPBE, and was a further 0.05 to 0.36 eV uphill (2% to 13% of the error). In rev-vdW-DF2, 93 differences between them of over 0.3 eV (5.1 on average) were 15% off, and 95% had the right sign. So rev-vdW-DF2 missed our pass mark (0.5 eV and 15%). For 3 that burn two precursors' ligands, the mean absolute error was 5.53 eV (8.9% of the mean size) in rev-vdW-DF2, 4.46 (7.1%) in r²SCAN+rVV10, 5.67 (9.1%) in optB88-vdW and 4.88 (7.8%) in RPBE. So rev-vdW-DF2 missed our pass mark (the same).", "Against 15 barriers of small molecules on Ru, Rh, Ir and NiAl, derived from measurements (three are those of functionals that match molecular beams, one of them RPBE), the mean absolute error was 0.41 eV (46% of the mean size) in rev-vdW-DF2, 0.50 (55%) in r²SCAN+rVV10, 0.35 (39%) in optB88-vdW and 0.16 (18%) in RPBE. On average rev-vdW-DF2 put the 7 from the gas 0.56 eV (77%) too low, the 5 splittings on the surface 0.29 eV (31%) too low and the 3 recombinations 0.28 eV (22%) too high. In rev-vdW-DF2, 29 differences between them of over 0.2 eV (0.87 on average) were 58% off, and 86% had the right sign. So rev-vdW-DF2 missed our pass mark (0.2 eV and 25%, with differences under 50% off and 85% right in sign). RPBE met it. Trends between faces are barely tested. No measured case had a halogen, a precursor or a large ligand, or was on Mo or a silicide.", "Against 9 binding energies of H, O and small molecules on Ru, Rh and Ir, derived from measurements, the mean absolute error was 0.33 eV (29% of the mean size) in rev-vdW-DF2, 0.49 (43%) in r²SCAN+rVV10, 0.33 (29%) in optB88-vdW and 0.29 (25%) in RPBE. In rev-vdW-DF2, all of them were too strong. RPBE's error is mostly that of NH₃ and two alkanes, which it binds too weakly or not at all. In rev-vdW-DF2, 7 differences between them of over 0.2 eV (0.61 on average) were 25% off, and 100% had the right sign. So rev-vdW-DF2 missed our pass mark (0.2 eV and 25%, with differences under 50% off and 85% right in sign). Trends between faces are barely tested. No measured case had a halogen, a precursor or a large ligand, or was on Mo or a compound."], "this_network": {"fragments": 79, "steps": {"with a saddle": 127, "with no saddle on their lowest proposed path": 2, "with an estimated top": 1}, "layers": 17}, "how_steps_are_given": "Each functional's list is the reaction energy and the barrier (electronic, in eV), and log10 of the rate constant per second at 200, 300 and 400 °C. All are for the bare face, and count from reactants that lie apart, so crowding changes them. A rate is the constant times each reactant's coverage, and a landing's is for one site at its dose's pressure. The bonds and the prefactor are rev-vdW-DF2's, and the prefactor goes with the electronic barrier at 300 °C. The lists of fastest steps rank only scissions, chosen transfers and desorption, and not additions or most other reverse steps, which may be faster.", "cycle": {"simulation": "rev-vdW-DF2's at 125 °C", "outcome": "unlimited growth, with solid C favoured", "its last cycle's balance for each Ru atom, to two figures, without traces but with side reactions, which an endless supply of gas can make huge": "Ru(Me-amd)2(CO)2(g) + 0.62 CH3OH(g) → Ru(s) + 1.9 CH3NC(CH3)NCH2(g) + 0.069 HCHO(g) + 0.18 HCN(g) + 2.5 CO(g) + 2.4 H2(g)", "doubt": "For its gases to leave at 125 °C, the model's crowding has to weaken their binding: CH3NC(CH3)NCH2's by at least 2.1 eV. On a real face they may stay, or react in another way.", "route": "One closed route along that cycle's net flows, for one unit of Ru. Others run beside it, so its net reaction needn't be the balance. On balance this route takes up no CH3OH.", "net": {"reaction": "Ru(Me-amd)2(CO)2(g) → Ru(s) + 2 CH3NC(CH3)NCH2(g) + 2 CO(g) + H2(g)", "electronic energy, and free energy at 200, 300 and 400 °C with each gas at 1 bar, in eV": {"rev-vdW-DF2": [4.64, 1.37, 0.79, 0.21], "r²SCAN+rVV10": [5.06, 1.79, 1.21, 0.63], "optB88-vdW": [4.64, 1.37, 0.79, 0.21], "RPBE": [3.76, 0.49, -0.09, -0.67]}, "agreement": "The functionals disagree on the sign at 300 °C, where they differ by up to 1.30 eV, or 181% of its mean size.", "by_other_methods": {"about": "Enthalpy at 298 K, partly from measurement. The gases and the solid's free atoms are in each method, in Gaussians, with rev-vdW-DF2's vibrations. The atoms condense by their elements' measured enthalpies of sublimation (CRC Handbook, 2000), and a compound forms from its elements in rev-vdW-DF2. It has no spin–orbit coupling, whose lowering of a heavy atom would put deposition further downhill. No rate or simulation uses it. Against the tabulated enthalpies of 12 reductions of gaseous halides and oxides by H₂, the mean absolute error was 0.46 eV (20% of the mean size) in ωB97M-V, 0.55 (23%) in ωB97M(2) and 0.35 (15%) in CCSD(T). So ωB97M-V missed our pass mark (0.5 eV and 15%). On the 26 reactions by which the slabs' methods were checked, the mean absolute error was 0.72 eV (21% of the mean size) in ωB97M-V, 0.85 (25%) in ωB97M(2) and 0.32 (9.4%) in CCSD(T). On the 3 that burn ligands, the mean absolute error was 1.68 eV (2.7% of the mean size) in ωB97M-V, 1.68 (2.7%) in ωB97M(2) and 0.32 (2.1%) in CCSD(T) (on the 1 that gave a value). No scored case had Rh or Ir.", "enthalpy_at_25_°C_eV": {"CCSD(T)": 3.5, "ωB97M-V": 3.1, "ωB97M(2)": 3.92}}}, "doses": [{"dose": "Ru(Me-amd)2(CO)2", "sum": "Ru(Me-amd)2(CO)2(g) → Ru(s) + 2 CH3NC(CH3)NCH2(g) + 2 CO(g) + H2(g)", "steps": [{"step": "Ru(Me-amd)2(CO)2(g) → Ru(Me-amd)2(CO)2*", "rev-vdW-DF2": [-5.67, 0.0, 3.6, 3.6, 3.6], "r²SCAN+rVV10": [-6.44, 0.0, 3.6, 3.6, 3.6], "optB88-vdW": [-5.54, 0.0, 3.6, 3.6, 3.6], "RPBE": [-1.88, 0.0, 3.6, 3.6, 3.6]}, {"step": "Ru(Me-amd)2(CO)2* → Ru(Me-amd)(CO)2* + Me-amd*", "rev-vdW-DF2": [-1.55, 0.14, 11.5, 11.8, 12.0], "r²SCAN+rVV10": [-1.64, 0.12, 11.8, 12.0, 12.2], "optB88-vdW": [-1.56, 0.08, 12.2, 12.4, 12.5], "RPBE": [-2.07, 0.04, 12.5, 12.6, 12.7], "bonds_at_the_saddle": "Ru–N 2.56 Å", "log10_prefactor": 13.0}, {"step": "Ru(Me-amd)(CO)2* → Ru(CO)2* + Me-amd*", "rev-vdW-DF2": [-0.21, 0.22, 10.8, 11.2, 11.5], "r²SCAN+rVV10": [-0.23, 0.24, 10.6, 11.1, 11.4], "optB88-vdW": [-0.19, 0.16, 11.5, 11.8, 12.0], "RPBE": [-0.59, 0.0, 13.0, 13.1, 13.1], "bonds_at_the_saddle": "Ru–N 2.76 Å", "log10_prefactor": 13.2}, {"step": "Me-amd* → CH3NC(CH3)NCH2* + H*", "times": "2", "rev-vdW-DF2": [-0.16, 0.67, 7.3, 8.3, 9.0], "r²SCAN+rVV10": [-0.19, 0.7, 7.0, 8.1, 8.8], "optB88-vdW": [-0.1, 0.77, 6.3, 7.5, 8.3], "RPBE": [-0.09, 0.85, 5.5, 6.8, 7.7], "bonds_at_the_saddle": "C–H 1.54 Å", "log10_prefactor": 14.2}, {"step": "CH3NC(CH3)NCH2* → CH3NC(CH3)NCH2(g)", "times": "2", "rev-vdW-DF2": [3.74, 3.74, -20.5, -13.6, -8.9], "r²SCAN+rVV10": [4.12, 4.12, -24.5, -17.0, -11.7], "optB88-vdW": [3.71, 3.71, -20.1, -13.4, -8.6], "RPBE": [2.32, 2.32, -5.3, -1.1, 1.8], "log10_prefactor": 19.2}, {"step": "Ru(CO)2* → Ru(CO)* + CO*", "rev-vdW-DF2": [-0.23, 0.05, 11.8, 12.0, 12.0], "r²SCAN+rVV10": [-0.3, 0.03, 12.1, 12.2, 12.2], "optB88-vdW": [-0.16, 0.02, 12.1, 12.2, 12.2], "RPBE": [0.05, 0.05, 11.8, 11.9, 12.0], "bonds_at_the_saddle": "Ru–C 2.24 Å", "log10_prefactor": 12.4}, {"step": "Ru(CO)* → Ru* + CO*", "rev-vdW-DF2": [-0.05, 0.19, 10.5, 10.8, 11.1], "r²SCAN+rVV10": [-0.1, 0.19, 10.5, 10.8, 11.1], "optB88-vdW": [-0.01, 0.19, 10.5, 10.9, 11.1], "RPBE": [0.27, 0.27, 9.6, 10.1, 10.5], "bonds_at_the_saddle": "Ru–O 2.94 Å", "log10_prefactor": 12.5}, {"step": "CO* → CO(g)", "times": "2", "rev-vdW-DF2": [2.17, 2.17, -6.0, -2.1, 0.7], "r²SCAN+rVV10": [2.4, 2.4, -8.5, -4.1, -1.1], "optB88-vdW": [2.03, 2.03, -4.6, -0.9, 1.7], "RPBE": [1.42, 1.42, 2.0, 4.5, 6.3], "log10_prefactor": 17.0}, {"step": "2 H* → H2*, with no saddle by assumption", "note": "Many starts of H2* fell apart as they relaxed on the learned potential PET-MAD, so the simulation lets it split and rejoin with no saddle, beside any path that has one. DFT didn't test that.", "reaction_energy_eV": {"rev-vdW-DF2": 0.68, "r²SCAN+rVV10": 0.75, "optB88-vdW": 0.67, "RPBE": 0.64}}, {"step": "H2* → H2(g)", "rev-vdW-DF2": [0.61, 0.61, 7.9, 9.0, 9.7], "r²SCAN+rVV10": [0.76, 0.76, 6.3, 7.6, 8.5], "optB88-vdW": [0.55, 0.55, 8.5, 9.5, 10.1], "RPBE": [0.41, 0.41, 10.0, 10.7, 11.1], "log10_prefactor": 14.3}, {"step": "Ru* → Ru(s)", "reaction_energy_eV": {"rev-vdW-DF2": -0.42, "r²SCAN+rVV10": -0.42, "optB88-vdW": -0.39, "RPBE": -0.36}}]}]}, "competing_reactions": {"fastest_steps_of_each_reactant_and_ligand": {"Ru(Me-amd)2(CO)2*": [{"step": "Ru(Me-amd)2(CO)2* → Ru(Me-amd)(CO)2* + Me-amd*", "values": "as above"}, {"step": "Ru(Me-amd)2(CO)2* → Ru(Me-amd)2(CO)* + CO*", "note": "Its top is the highest of several saddles.", "rev-vdW-DF2": [-1.06, 0.45, 8.1, 8.9, 9.5], "r²SCAN+rVV10": [-1.11, 0.54, 7.1, 8.1, 8.8], "optB88-vdW": [-1.07, 0.48, 7.8, 8.7, 9.3], "RPBE": [-1.18, 0.49, 7.6, 8.5, 9.2], "bonds_at_the_saddle": "Ru–C 3.23 Å", "log10_prefactor": 12.9}, {"step": "Ru(Me-amd)2(CO)2* → Ru(CH3NC(CH3)NCH2)(Me-amd)(CO)2* + H*", "note": "Its top is the highest of several saddles.", "rev-vdW-DF2": [-0.29, 0.73, 7.2, 8.3, 9.1], "r²SCAN+rVV10": [-0.34, 0.82, 6.3, 7.6, 8.5], "optB88-vdW": [-0.24, 0.87, 5.8, 7.1, 8.1], "RPBE": [-0.15, 0.93, 5.2, 6.6, 7.7], "bonds_at_the_saddle": "C–H 1.58 Å", "log10_prefactor": 14.8}, {"step": "Ru(Me-amd)2(CO)2* → Ru(Me-amd)2(CO)2(g)", "rev-vdW-DF2": [5.67, 5.67, -35.4, -24.9, -17.5], "r²SCAN+rVV10": [6.44, 6.44, -43.6, -31.6, -23.3], "optB88-vdW": [5.54, 5.54, -34.1, -23.8, -16.6], "RPBE": [1.88, 1.88, 4.9, 8.4, 10.8], "log10_prefactor": 25.0}], "CH3OH*": [{"step": "CH3OH* → CH3O* + H*", "rev-vdW-DF2": [-0.82, 0.4, 10.6, 11.0, 11.3], "r²SCAN+rVV10": [-0.89, 0.45, 10.1, 10.6, 10.9], "optB88-vdW": [-0.83, 0.46, 10.0, 10.5, 10.9], "RPBE": [-0.75, 0.58, 8.8, 9.5, 10.0], "bonds_at_the_saddle": "O–H 1.34 Å", "log10_prefactor": 14.6}, {"step": "CH3OH* → CH2OH* + H*", "rev-vdW-DF2": [-0.44, 0.41, 9.1, 9.5, 9.9], "r²SCAN+rVV10": [-0.52, 0.39, 9.3, 9.7, 10.0], "optB88-vdW": [-0.37, 0.52, 7.8, 8.5, 9.0], "RPBE": [-0.26, 0.63, 6.7, 7.5, 8.2], "bonds_at_the_saddle": "C–H 1.45 Å", "log10_prefactor": 13.1}, {"step": "Me-amd* + CH3OH* → HMe-amd* + CH3O*", "note": "Its lowest proposed path had no saddle. Any further barrier is the height of a pose on that path over the lowest one.", "rev-vdW-DF2": [-0.42, 0.36, 8.8, 9.3, 9.7], "r²SCAN+rVV10": [-0.39, 0.44, 8.0, 8.6, 9.1], "optB88-vdW": [-0.38, 0.37, 8.8, 9.3, 9.6], "RPBE": [-0.13, 0.54, 6.9, 7.7, 8.3], "log10_prefactor": 12.5}, {"step": "CH3OH* → CH3OH(g)", "rev-vdW-DF2": [1.02, 1.02, 5.9, 7.6, 8.8], "r²SCAN+rVV10": [1.19, 1.19, 4.0, 6.1, 7.5], "optB88-vdW": [1.04, 1.04, 5.7, 7.4, 8.6], "RPBE": [0.41, 0.41, 12.4, 13.0, 13.1], "log10_prefactor": 16.6}], "Me-amd*": [{"step": "Me-amd* + CH3OH* → HMe-amd* + CH3O*", "values": "as above"}, {"step": "Me-amd* → CH3NC(CH3)NCH2* + H*", "values": "as above"}], "CO*": [{"step": "CO* → C* + O*", "rev-vdW-DF2": [-0.33, 0.89, 3.5, 5.1, 6.2], "r²SCAN+rVV10": [-0.4, 0.94, 3.0, 4.7, 5.9], "optB88-vdW": [-0.28, 0.9, 3.3, 5.0, 6.1], "RPBE": [-0.35, 0.93, 3.1, 4.8, 6.0], "bonds_at_the_saddle": "C–O 1.93 Å", "log10_prefactor": 13.0}, {"step": "CO* → CO(g)", "values": "as above"}]}, "the_precursor_alone": {"about": "One dose and purge of the precursor on the clean face at 400 °C, in rev-vdW-DF2's simulation.", "gases_given_off_less_taken_up_per_nm2": {"H2(g)": 35, "CO(g)": 20, "HCN(g)": 17, "CH3NC(CH3)NCH2(g)": 11, "Ru(Me-amd)2(CO)2(g)": -9.9, "N2(g)": 0.1, "CO2(g)": 0.014}, "left_on_each_nm2": {"C2*": 8.6}, "doubt": "For its gases to leave at 400 °C, the model's crowding has to weaken their binding: CH3NC(CH3)NCH2's by at least 1.1 eV. On a real face they may stay, or react in another way.", "one_of_its_routes": "Ru(Me-amd)2(CO)2(g) → Ru(s) + 2 CH3NC(CH3)NCH2(g) + 2 CO(g) + H2(g)", "steps": [{"step": "Ru(Me-amd)2(CO)2(g) → Ru(Me-amd)2(CO)2*", "values": "as above"}, {"step": "Ru(Me-amd)2(CO)2* → Ru(Me-amd)(CO)2* + Me-amd*", "values": "as above"}, {"step": "Ru(Me-amd)(CO)2* → Ru(Me-amd)(CO)* + CO*", "rev-vdW-DF2": [-0.17, 0.08, 12.0, 12.2, 12.3], "r²SCAN+rVV10": [-0.22, 0.09, 11.8, 12.0, 12.2], "optB88-vdW": [-0.1, 0.04, 12.4, 12.5, 12.6], "RPBE": [-0.2, 0.0, 13.0, 13.1, 13.1], "bonds_at_the_saddle": "Ru–C 2.26 Å", "log10_prefactor": 12.9}, {"step": "Ru(Me-amd)(CO)* → Ru(Me-amd)* + CO*", "rev-vdW-DF2": [-0.17, 0.15, 11.4, 11.6, 11.8], "r²SCAN+rVV10": [-0.23, 0.21, 10.7, 11.1, 11.4], "optB88-vdW": [-0.09, 0.1, 11.9, 12.1, 12.2], "RPBE": [0.1, 0.1, 11.6, 11.8, 12.0], "bonds_at_the_saddle": "Ru–C 2.36 Å", "log10_prefactor": 12.9}, {"step": "Ru(Me-amd)* → Ru* + Me-amd*", "note": "Its lowest proposed path had no saddle. Any further barrier is the height of a pose on that path over the lowest one.", "rev-vdW-DF2": [-0.16, 0.25, 11.0, 11.6, 12.0], "r²SCAN+rVV10": [-0.18, 0.3, 10.6, 11.2, 11.6], "optB88-vdW": [-0.17, 0.22, 11.4, 11.8, 12.2], "RPBE": [-0.17, 0.13, 12.4, 12.7, 12.9], "log10_prefactor": 13.8}, {"step": "Me-amd* → CH3NC(CH3)NCH2* + H*", "times": "2", "values": "as above"}, {"step": "CH3NC(CH3)NCH2* → CH3NC(CH3)NCH2(g)", "times": "2", "values": "as above"}, {"step": "CO* → CO(g)", "times": "2", "values": "as above"}, {"step": "2 H* → H2*, with no saddle by assumption", "values": "as above"}, {"step": "H2* → H2(g)", "values": "as above"}, {"step": "Ru* → Ru(s)", "values": "as above"}]}, "by_thermodynamics": {"about": "Each reactant's most favourable overall reaction by itself or with the film, whatever its rate, among the calculated solids and this network's gases, by rev-vdW-DF2's free energy at 300 °C.", "Ru(Me-amd)2(CO)2": {"reaction": "Ru(Me-amd)2(CO)2(g) → Ru(s) + 9/2 C(s) + CO2(g) + 2 N2(g) + 9/2 CH4(g)", "electronic energy, and free energy at 200, 300 and 400 °C with each gas at 1 bar, in eV": {"rev-vdW-DF2": [-3.36, -7.7, -8.5, -9.28], "r²SCAN+rVV10": [-3.4, -7.74, -8.54, -9.33], "optB88-vdW": [-3.38, -7.72, -8.52, -9.3], "RPBE": [-4.24, -8.58, -9.38, -10.17]}, "agreement": "The functionals agree on the sign at 300 °C, where they differ by up to 0.88 eV, or 10% of its mean size."}, "CH3OH": {"reaction": "CH3OH(g) → 1/4 CO2(g) + 3/4 CH4(g) + 1/2 H2O(g)", "electronic energy, and free energy at 200, 300 and 400 °C with each gas at 1 bar, in eV": {"rev-vdW-DF2": [-0.68, -0.99, -1.04, -1.09], "r²SCAN+rVV10": [-0.7, -1.01, -1.06, -1.11], "optB88-vdW": [-0.68, -0.99, -1.04, -1.1], "RPBE": [-0.78, -1.09, -1.15, -1.2]}, "agreement": "The functionals agree on the sign at 300 °C, where they differ by up to 0.11 eV, or 10% of its mean size."}}, "decomposition_in_the_gas": {"method": "Single points in Gaussian bases in our DFT code, on PBE0-D3(BJ) structures, for the single steps that a search with the learned potential OrbMol-v2 found likeliest. Saddles have transition-state theory's rates, and bonds that break without one a ceiling, from rejoining at every collision. The rates are for 10 Pa of the vapour in 100 Pa of N2, and are forward ones alone, so less is lost where the products rejoin. Surfaces, chains and routes of several steps aren't counted, and can be far faster. Against 5 measured rates of silanes' and aluminium alkyls' eliminations at high pressure, the rates were off by a mean factor of 18.1 in ωB97M-V, 19.8 in PBE0-D3(BJ) and 86.0 in r²SCAN-D4. As free-energy barriers, in ωB97M-V, 8 differences between them of over 0.2 eV (0.68 on average) were 29% off, and 100% had the right sign. So ωB97M-V missed our pass mark (tenfold, with differences under 50% off and 85% right in sign). No transition metal's rate was checked, nor the slowing at low pressure. These rates aren't in the simulation.", "Ru(Me-amd)2(CO)2": {"fastest_at_400_°C": "Ru(Me-amd)2(CO)2 → Ru(Me-amd)2(CO) + CO", "log10 of a ceiling on the calculated channels' forward rate per second at 200, 300 and 400 °C": {"ωB97M-V": [0.5, 3.6, 5.7], "PBE0-D3(BJ)": [-1.7, 1.6, 4.0], "r²SCAN-D4": [-1.7, 2.1, 3.8], "ωB97M(2)": [-1.5, 2.0, 4.4], "CCSD(T)": [-0.5, 2.7, 5.0]}}, "CH3OH": {"fastest_at_400_°C": "CH3OH → CH3 + OH", "log10 of a ceiling on the calculated channels' forward rate per second at 200, 300 and 400 °C": {"ωB97M-V": [-27.2, -20.1, -15.0], "PBE0-D3(BJ)": [-26.3, -19.3, -14.4], "r²SCAN-D4": [-24.5, -17.9, -13.2], "ωB97M(2)": [-27.5, -20.3, -15.2], "CCSD(T)": [-26.8, -19.7, -14.8]}}}}, "simulated_growth": {"about": "Simulated every 25 °C. Growth is the metal's atoms a nm² in the last cycle, and counts from 0.15. It's unlimited, as in chemical vapour deposition, if it's over 30 or if a dose of the precursor by itself still deposits over a quarter as much after 200 to 1,900 s of it, on the shared steps, which lack any traps or routes that this cycle's add. That deposit may then still be changing, by tenfold or more. What one reactant deposits otherwise is named at about that share, and etching is a net loss of the metal. Such rates assume an endless supply of gas. Self-limited growth needn't be saturated, since the cycle may clear the residues that stop a reactant by itself. A window is where growth is self-limited, the metal's share of the deposit is within 9 at.% of the film's, the precursor doesn't go on depositing with its residues, and no foreign solid is named. One is named only if it's favoured at the end of every dose (in unlimited growth, of the precursor's), among the elements and the incomplete set of compounds, nearly all binary, that were calculated. The face also has to hold over one atom a nm² of each of its foreign elements, even if only in whole ligands, so a solid may be favoured within a window too. Of several, the one that gains most for each of its atoms is named, though another may be more stable. Where the cycles swing, and no solid passes that test in all of them, one that passes it in over half of them is named. All four functionals put every checked deposition from a halide, a carbonyl or RuO4 too far uphill, by about half of its enthalpy's mean size, so a lack of growth, or etching, may be false even where they agree.", "doubt": "In the model all sites are alike, and each fragment and top has the best place that was found, so on this face every site can act as the step's edge, and the terraces have no paths of their own. As the precursor lands, a ligand already lets go of much of its hold on the metal, so its binding includes that, and its first barriers aren't those of the whole molecule. Whether a search finds such a form is partly chance, and can make similar precursors' binding differ by over 2 eV. The precursor's carbon has no sink in the model's main runs, so any that stays shuts the face, and limits the growth by assumption. A lack of deposition by the precursor alone, or a window's upper end, is therefore no sign that it's stable. In the other limit, if its carbon can also become graphite with no barrier, which may be too easy, the precursor alone first goes on depositing at 125 °C in rev-vdW-DF2. Only bare C atoms and chains become graphite, so any other fragments can jam the face, and delay that by over 100 K. Growth counts as self-limited at 75 to 125 and 325 °C in optB88-vdW; 275 to 375 °C in RPBE, though it's unlimited at a lower temperature. Only thresholds tell the two apart, so it may still rise in step with the dose. At 100 to 125 °C in optB88-vdW the cycles don't settle, but swing, and their mean is given. Such swings need the model's uniform layer, and may not be real.", "rev-vdW-DF2": {"outcomes": {"50 to 100 °C": "no growth of Ru, with solid C favoured", "125 °C": "unlimited growth, with solid C favoured", "150 to 650 °C": "no growth of Ru, with solid C favoured"}, "°C": [100, 150, 200, 250, 300, 350, 400], "Ru in a cycle": [0.085, 0.016, 0, 0.0066, 0.024, 0.073, 0.03], "Ru from the precursor alone, with no sink for its carbon": [0.029, 0.012, 0.0051, 0.007, 0.012, 0.015, 0.028], "Ru from the precursor alone, if its residues can form solids, and its carbon graphite, with no barrier": [0.067, 5.2, 15, 44, 110, 280, 640], "still_changing_in_the_last_cycle": "125 to 150 and 350 to 650 °C", "earlier_cycles_that_did_grow_where_the_last_doesn't,_if_ten_or_more": {"150 °C": 63, "175 °C": 28, "200 °C": 16, "225 °C": 10, "350 °C": 12, "375 °C": 31, "400 °C": 19}, "C left in broken ligands by its first dose": [10, 11, 12, 16, 17, 17, 17], "at_100_°C_where_the_cycles_give_no_growth": {"left_on_each_nm2": {"H*": 3.3, "O*": 2.7, "CHCNC*": 2.3, "C2*": 1.9}, "most_limiting_step": "None was confirmed. Making HCN* → HCN(g) ten times faster both ways raises the growth a few cycles later from 0.085 to 0.38, the most of 21 tried that pile up no residue, but that gain fades. Over the last 20 of 200 more cycles the mean growth is 0.071 with that haste, and 0.068 without. No other step was followed so long."}}, "r²SCAN+rVV10": {"outcomes": {"50 to 650 °C": "no growth of Ru, with solid C favoured"}, "°C": [100, 150, 200, 250, 300, 350, 400], "Ru in a cycle": [0.0074, 0.06, 0, 0, 0, 0, 0.025], "Ru from the precursor alone, with no sink for its carbon": [0, 0.027, 0.0097, 0, 0, 0, 0], "Ru from the precursor alone, if its residues can form solids, and its carbon graphite, with no barrier": [0, 0.17, 13, 38, 130, 350, 860], "still_changing_in_the_last_cycle": "150 to 175 and 425 °C", "earlier_cycles_that_did_grow_where_the_last_doesn't,_if_ten_or_more": {"150 °C": 15, "175 °C": 35, "200 °C": 16}, "C left in broken ligands by its first dose": [10, 11, 12, 17, 18, 18, 18], "at_400_°C_where_the_cycles_give_no_growth": {"left_on_each_nm2": {"C2*": 8.9, "O*": 1.3}, "most_limiting_step": "None was confirmed. Making C* + O* → CO* ten times faster both ways raises the growth a few cycles later from 0.025 to 0.15, the most of 31 tried that pile up no residue, but that gain fades. Over the last 20 of 200 more cycles the mean growth is 0.018 with that haste, and 0.0099 without. No other step was followed so long."}}, "optB88-vdW": {"outcomes": {"50 °C": "unlimited growth, with solid C favoured", "75 to 125 °C": "self-limited growth, with solid C favoured", "150 to 300 °C": "no growth of Ru, with solid C favoured", "325 °C": "self-limited growth, with solid C favoured", "350 to 650 °C": "no growth of Ru, with solid C favoured"}, "°C": [100, 150, 200, 250, 300, 350, 400], "Ru in a cycle": [0.46, 0.012, 0.016, 0.041, 0.13, 0.06, 0.084], "Ru from the precursor alone, with no sink for its carbon": [0, 0, 0.017, 0.017, 0.023, 0.023, 0.029], "Ru from the precursor alone, if its residues can form solids, and its carbon graphite, with no barrier": [0, 0, 110, 700, 3100, 8400, 18000], "still_changing_in_the_last_cycle": "50 to 75, 225 to 250 and 350 to 650 °C", "earlier_cycles_that_did_grow_where_the_last_doesn't,_if_ten_or_more": {"150 °C": 21, "175 °C": 15, "200 °C": 12, "225 °C": 13, "250 °C": 13, "275 °C": 12, "300 °C": 19, "350 °C": 61, "375 °C": 46, "400 °C": 42}, "where_the_layer_swings_from_cycle_to_cycle_so_that_the_last_ones'_mean_is_given": "100 to 125 °C", "C left in broken ligands by its first dose": [10, 14, 17, 18, 18, 17, 17]}, "RPBE": {"outcomes": {"50 to 100 °C": "no growth of Ru, with solid C favoured", "125 to 250 °C": "unlimited growth, with solid C favoured", "275 to 300 °C": "self-limited growth, with solid C favoured", "325 to 375 °C": "self-limited growth", "400 to 450 °C": "unlimited growth", "475 to 650 °C": "no growth of Ru"}, "°C": [100, 150, 200, 250, 300, 350, 400], "Ru in a cycle": [0.069, 0.52, 2.9, 5.3, 0.9, 0.54, 0.34], "Ru from the precursor alone, with no sink for its carbon": [0.059, 0.75, 1.9, 1.9, 0.2, 0.12, 0.086], "Ru from the precursor alone, if its residues can form solids, and its carbon graphite, with no barrier": [0.06, 1.4, 5.0, 21, 9.0, 0.61, 0.086], "still_changing_in_the_last_cycle": "150 to 650 °C", "C left in broken ligands by its first dose": [12, 11, 3.8, 3.9, 4.1, 4.6, 6.7], "at_100_°C_where_the_cycles_give_no_growth": {"left_on_each_nm2": {"Ru(CH3NC(CH3)NCH2)*": 2.7, "O*": 0.45, "C*": 0.43, "H*": 0.12}, "most_limiting_step": "Ru(CH3NC(CH3)NCH2)* → Ru* + CH3NC(CH3)NCH2*, in the dose and purge of Ru(Me-amd)2(CO)2. Its barrier on the bare face is 1.08 eV. Made ten times faster both ways, it raises the growth a few cycles later from 0.069 to 0.32, the most of 12 tried that pile up no residue. Over the last 20 of 200 more cycles the mean growth is 0.31 with that haste, and 0.069 without. It makes a bare adatom, which real growth may not need."}}, "rev-vdW-DF2, if every adsorbate crowds every other": {"50 °C": "no growth of Ru, with solid C favoured", "75 to 100 °C": "unlimited growth, with solid C favoured", "125 to 350 °C": "self-limited growth, with solid C favoured", "375 to 650 °C": "unlimited growth, with solid C favoured"}}, "one_simulated_cycle": {"about": "Cycle 100 of rev-vdW-DF2's simulation at 125 °C, on each nm². Only the largest amounts are given.", "doses": [{"dose": "Ru(Me-amd)2(CO)2", "gases_given_off_less_taken_up": {"CO(g)": 0.58, "CH3NC(CH3)NCH2(g)": 0.56, "Ru(Me-amd)2(CO)2(g)": -0.29, "H2(g)": 0.24, "HCN(g)": 0.033}, "left_after_its_purge": {"C2*": 6.9, "O*": 2.8, "H*": 2.7, "CN*": 0.66, "CHCNC*": 0.53}}, {"dose": "CH3OH", "gases_given_off_less_taken_up": {"H2(g)": 0.43, "CH3OH(g)": -0.18, "CO(g)": 0.16, "HCHO(g)": 0.02, "HCN(g)": 0.019}, "left_after_its_purge": {"C2*": 6.9, "O*": 2.8, "H*": 2.5, "CN*": 0.66, "CHCNC*": 0.52}}], "atoms_still_piling_up_in_each_cycle": {"C": 0.022}}, "simulated_window_up_to_400_°C": {"rev-vdW-DF2": "none", "r²SCAN+rVV10": "none", "optB88-vdW": "none", "RPBE": "325 to 375 °C", "agreement": "The functionals disagree on whether there is one.", "rev-vdW-DF2, if every adsorbate crowds every other": "none", "what the precursor's own deposition leaves of each window if its carbon can also become graphite with no barrier": {"RPBE": "none"}, "self-limited growth, without the window's other conditions": {"rev-vdW-DF2": "none", "r²SCAN+rVV10": "none", "optB88-vdW": "75 to 125 and 325 °C", "RPBE": "275 to 375 °C"}}}